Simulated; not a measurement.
{"formula": "Y3Rh2Ir", "space_group": "P4/mmm", "property": "Mössbauer parameters", "of": {"nucleus": "193Ir"}, "method": {"name": "r²SCAN", "program": "dft", "known_error": "These runs use the DFT code's usual PAW data, as the ground state did."}, "notes": ["The hyperfine field rests on the calculated magnetic order, leaves out its orbital and dipolar parts, which can be as large, and isn't given as a value. It has hardly been tested at this nucleus, and may be several times off.", "Spin–orbit coupling is left out, which can move the gradients at and beside Ir. In our tests it moved some heavy elements' by next to nothing, and Bi's in Bi₂Se₃ by over half.", "The gradients are those of the magnetic state, whose order, uneven filling of the orbitals or slight distortion can give a site a gradient or an asymmetry that the structure's symmetry forbids."], "caution": "The crystal's structure or ground state is in some doubt; see the notes after the results.", "values": {"sites": {"Ir": {"isomer_shift_mm_per_s": 1.53, "quadrupole_splitting_mm_per_s": 0.26, "Vzz_1e21_V_per_m2": 1.67, "asymmetry": 0, "Vzz_axis": "along c", "contact_hyperfine_field_T": null}}}, "structure": {"cell": {"a": 3.408, "c": 10.31}, "sites": [["Y", "1a", 0, 0, 0], ["Y", "2g", 0, 0, 0.3344], ["Rh", "2h", 0.5, 0.5, 0.1651], ["Ir", "1d", 0.5, 0.5, 0.5]], "relaxed_in": "r²SCAN", "starting_structure": "a calculated one from the Alexandria database"}, "ground_state": {"method": "r²SCAN", "program": "dft", "energy_above_hull_meV_per_atom": 11, "magnetic_order": "ferromagnetic", "kind_of_order_is_decided_in_this_method": false}, "notes_on_the_results": {"notes": ["The parameters are for atoms at rest. Velocities are for the γ ray of 73 keV. The splitting has the sign of eQVzz, for the ground level's tabulated quadrupole moment Q of +751 mb (Stone, IAEA, INDC(NDS)-0833, 2021).", "At Ir, a coarser mesh of k-points changes the quadrupole splitting by 0.05 mm/s.", "At Ir the calculation gives a contact hyperfine field of +71.6 T, counted as positive along the crystal's net spin moment.", "By Löwdin's projections in the DFT code, Ir's d orbitals hold 8.13 electrons, and dxy + dx²−y² − (dxz + dyz)/2 − dz² is −0.02, with z along the axis of Vzz. These counts move charge from anions to cations, so they compare only between sites with like neighbours, and to about 0.03 electron. A positive imbalance makes Vzz more positive, but uneven p orbitals, which aren't counted, often outweigh it.", "The isomer shift is against Ir metal, from the density at the nucleus by a straight line that is fitted to the measured shifts of 7 sites. So few sites make the known error itself unsure, and five of them are complex ions, which we calculated in salts of our own choice.", "The remaining notes are on the crystal's structure and ground state.", "The crystal lies 11 meV per atom above another structure of this formula, one from Alexandria in space group P-3m1.", "The magnetic order is undecided, since the lowest states are too close to rank with confidence. DFT often gives a metal weak moments that the real one lacks, so this one's may not be real."]}, "run_times": {"this_property": ["r²SCAN single point with electric field gradients (6 atoms, 3,240 k-points, spin-polarised): 2.0 min on 4 vCPUs (Intel Xeon).", "r²SCAN single point with electric field gradients on a coarser k-mesh as a check (6 atoms, 1,568 k-points, spin-polarised): 2.8 min on 4 vCPUs (Intel Xeon).", "r²SCAN single point (6 atoms, 800 k-points, spin-polarised): 1.7 min on 4 vCPUs (Intel Xeon).", "Together these used 26 vCPU-minutes."]}}